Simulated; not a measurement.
{"formula": "Pa2H2SeS", "space_group": "P-3m1", "property": "band gap", "method": {"name": "HSE06, without phonons or spin–orbit coupling", "program": "dft", "known_error": "In our tests HSE06 left no gap in two magnets that are measured to have one of about 1 eV or more."}, "notes": ["The calculation keeps the crystal's symmetry, so it could miss a gap that needs orbitals or charges to order, or atoms to pair.", "The remaining notes are on the crystal's structure and ground state.", "Few compounds of Pa have been made, so a missing competing phase is likelier than usual.", "A partly filled 5f shell has several states in r²SCAN, and a calculation can end in one that is up to 0.1 eV per atom above the lowest, with another gap and another ranking of the magnetic orders. In our tests, r²SCAN's volumes for metals with moments on uranium, plutonium or americium ran from 6% too small to 15% too large.", "The ground state's moments on protactinium are the spins alone, without the orbital moments that spin–orbit coupling brings. The real moments on protactinium, and their order, may be quite different, and in many such metals they vanish.", "DFT can miss strong correlation in the 5f bands of protactinium, so the real states at the Fermi level may be quite different.", "r²SCAN can give a metal moments that are too large, or that the real one lacks, and can choose the wrong order."], "caution": "The crystal's structure or ground state is in some doubt; see the notes after the results.", "values": {"band_gap_eV": 0.0}, "structure": {"cell": {"a": 3.845, "c": 7.714}, "sites": [["Pa", "2d", "1/3", "2/3", 0.2681], ["H", "2d", "1/3", "2/3", 0.7451], ["Se", "1a", 0, 0, 0], ["S", "1b", 0, 0, 0.5]], "relaxed_in": "r²SCAN", "starting_structure": "a calculated one from the Alexandria database"}, "ground_state": {"method": "r²SCAN", "program": "dft", "energy_above_hull_meV_per_atom": 0, "band_gap_eV": 0.0, "band_gap_with_spin_orbit_eV": 0.0, "magnetic_order": "antiferromagnetic", "kind_of_order_is_decided_in_this_method": false}, "notes_on_the_results": {"notes": ["The remaining notes are on the crystal's structure and ground state.", "The magnetic order is undecided, since the lowest states are too close to rank with confidence.", "Spin–orbit coupling takes the ground state's density of states at the Fermi level from 0.63 to 0.84 per eV per atom. So large a change may come from a sharp peak, and is then unreliable."]}, "run_times": {"this_property": ["HSE06 single point with band energies, 2 runs (12 atoms, 98 k-points, bands at 10 k-points, spin-polarised): 8.0 to 18 min each on 16 vCPUs (Intel Xeon).", "PBEsol+U single point, 3 runs (12 atoms, 16 k-points, spin-polarised): 7 to 13 s each on 4 vCPUs (Intel Xeon), summing to 29 s.", "PBEsol+U search for the lowest filling of the orbitals (12 atoms, 16 k-points, spin-polarised, light settings): 87 s on 4 vCPUs (Intel Xeon).", "Together these used 7.1 vCPU-hours."]}}